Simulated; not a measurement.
{"formula": "VWAl", "space_group": "Cmcm", "property": "relaxed structure and formation energy", "method": {"name": "r²SCAN", "program": "dft", "known_error": "On alloys and other crystals with few anions or none in our tests, it missed measured formation enthalpies by 0.05 eV per atom and volumes by 1.5% on average. Its competing phases and elements may have used any of our builds. Put on one zero, their energies agreed within 0.13 meV per atom in nine of ten, but about one magnetic run in fifty ended in another state."}, "notes": ["A learned potential took the relaxation's first steps, and DFT finished it. No distortion of lower symmetry was looked for, except any that an order of spins or orbitals brings, so the crystal may be unstable against one.", "In our tests the cohesive energies of 22 transition metals missed by 0.4 eV per atom on average, and a compound carries its elements' errors in proportion.", "The states at the Fermi level are averaged over about 0.1 eV.", "The formation energy is relative to bcc V, bcc W and fcc Al.", "Our list of phases has no other structure of this formula, so none was compared."], "structure": {"cell": {"a": 3.135, "b": 12.997, "c": 4.271}, "sites": [["V", "4c", 0, 0.0832, 0.25], ["W", "4c", 0, 0.4152, 0.25], ["Al", "4c", 0, 0.747, 0.25]], "relaxed_in": "r²SCAN", "before_relaxation": {"source": "a calculated one from the Alexandria database", "space_group": "Cmcm", "cell": {"a": 3.151, "b": 13.035, "c": 4.311}, "sites": [["V", "4c", 0, 0.0831, 0.25], ["W", "4c", 0, 0.4151, 0.25], ["Al", "4c", 0, 0.7467, 0.25]]}}, "values": {"formation_energy_eV_per_atom": -0.147, "energy_above_hull_meV_per_atom": 91, "cohesive_energy_eV_per_atom": 5.56, "band_gap_eV": 0.0, "states_at_fermi_level_per_eV_per_atom": 0.37, "unenhanced_sommerfeld_coefficient_mJ_per_K2_per_mol_of_atoms": 0.86, "density_g_per_cm3": 9.99, "volume_Å3_per_atom": 14.5, "magnetic_order": "none", "formation_energy_with_spin_orbit_eV_per_atom": -0.137, "band_gap_with_spin_orbit_eV": 0.0, "states_at_fermi_level_with_spin_orbit_per_eV_per_atom": 0.36, "dimensions_of_bonding": 3, "is_polar": false, "nearest_neighbours_Å": {"V–Al": 2.64, "V–W": 2.65}, "neighbours": {"V": "4 Al (2 at 2.64 and 2 at 3.07 Å), 6 W (4 at 2.65 and 2 at 2.69 Å) and 4 V (2 at 3.04 and 2 at 3.13 Å)", "W": "6 V (4 at 2.65 and 2 at 2.69 Å), 4 Al (2 at 2.69 and 2 at 3.00 Å) and 4 W (2 at 3.07 and 2 at 3.13 Å)", "Al": "4 V (2 at 2.64 and 2 at 3.07 Å), 4 Al at 2.65 Å and 4 W (2 at 2.69 and 2 at 3.00 Å)"}, "lowest_mixture_of_other_formulas": [{"formula": "VAl", "space_group": "P2_1/m", "share_of_atoms": 0.556, "formation_energy_eV_per_atom": -0.351, "structure_is_from": "OQMD"}, {"formula": "VW7", "space_group": "P4/mmm", "share_of_atoms": 0.222, "formation_energy_eV_per_atom": -0.056, "structure_is_from": "OQMD"}, {"formula": "VW5Al2", "space_group": "P-4m2", "share_of_atoms": 0.222, "formation_energy_eV_per_atom": -0.137, "structure_is_from": "OQMD"}], "energy_above_that_mixture_meV_per_atom": 91}, "notes_on_the_results": {"notes": ["The values with spin–orbit coupling rest on a further run, with no atom moved. All the others leave it out. The coupling's change in the states at the Fermi level is only rough, above all near a band's edge, since its tetrahedra aren't corrected for the bands' curvature.", "The hull is built from a list of measured and predicted phases of these elements, in the same method. Most of those were relaxed by a learned potential and then loosely by DFT, which in a few left the potential's cell as it was. Where a further search of such a phase's structure and magnetic order ended lower and lowers the hull, that result counts.", "No lower state came from starting with parallel or opposed spins."]}, "run_times": {"relaxation_and_ground_state": ["The learned potential PET-OMat, first guess at the structure, which DFT may not use (6 atoms): 6 s on 4 vCPUs (AMD EPYC).", "r²SCAN single point, 9 runs: from 10 s (6 atoms, 360 k-points, light settings) to 28 s (12 atoms, 192 k-points, spin-polarised, light settings) on 4 vCPUs (Intel Xeon), summing to 2.5 min.", "r²SCAN single point, 3 runs (12 atoms, 192 k-points, spin-polarised, light settings): 6 to 15 s each on 16 vCPUs, summing to 34 s.", "r²SCAN relaxation (6 atoms, 450 k-points, 6 steps): 20 s on 4 vCPUs (Intel Xeon).", "r²SCAN single point with band energies (6 atoms, 560 k-points, bands at 418 k-points): 9 s on 16 vCPUs (Intel Xeon).", "r²SCAN single point with density of states (6 atoms, 288 k-points, 2,304-point k-mesh for the density of states): 17 s on 4 vCPUs (Intel Xeon).", "r²SCAN+SOC single point with density of states (6 atoms, 288 k-points, 2,304-point k-mesh for the density of states): 30 s on 16 vCPUs (Intel Xeon).", "Together these used 32 vCPU-minutes."]}}